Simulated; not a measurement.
{"material": "amorphous SiO₂/largely crystalline HfO₂ with an oxide layer of 75% La and 25% Tc", "family": "dipole layers between amorphous silica and largely crystalline hafnia", "design": {"dopant": "La", "codopant": "Tc", "share": 25}, "added_cations_1e14_per_cm2": {"La": 5.44, "Tc": 1.81}, "method": "Learned potentials made this structure. NEP89 quenched the two films, and PET-MAD relaxed them, and then, with every mass set to 25 u, melted the middle of the stack at 5000 K, held it at 3200 K for 4.5 ps, cooled it to 1400 K in 9 ps and then to 100 K, and relaxed it. r²SCAN at 500 eV (PAW, Γ point, dipole correction) then relaxed it for up to 12 steps, towards 0.12 eV/Å. Atoms tagged 0 stayed where the potentials put them, and those tagged 2 moved as one body. The undoped stacks' and crystalline oxides' values were calculated beforehand in the DFT code, with the same PAW files. A threshold shift is the vacuum step of a blank, which is the same stack with a layer of HfO₂, less this stack's. In trials with Tc alone, no chain of bonds joined the silica to the hafnia in 8 of 11 cells. The shift of such a cell is that of two separate faces with the oxide between them, and not of a bonded gate stack.", "check_against_measurements": "This method missed its check: for six elements, differences between mean shifts were 0.32 V off, where 0.25 was allowed and predicting no change gives 0.44. That supports a large change's direction, and not its size. The other quantities are unchecked. No measured shift was compared for Tc.", "limits": "There is no silicon channel, gate metal or fixed charge, and the layer was put at the interface by hand. The potentials have no explicit long-range electrostatics. PET-MAD's energies favour large dipoles more than r²SCAN's do, so it probably exaggerates differences between layers. The slab's free faces can set its gap. The melt's height is fixed by an assumed volume for each oxide, which the added thickness mostly repeats.", "note": "This is one small glass. Its step scatters from glass to glass by 0.6 to 1.2 V, depending on the layer, so only the mean of many is a prediction. A state's shares are as the DFT code divides it among the atoms, and another division would give other shares.", "zero_of_the_shifts": "The blank only adds HfO₂ to HfO₂, which should shift nothing, yet its vacuum step lies 0.26 ± 0.05 V from that of the stack with no layer, for an unknown cause. So the zero of these shifts is unsure by about that much, and those from the blank were mostly more negative than the measured ones.", "threshold_shift_of_all_cells_V": {"mean": -0.511, "standard_error": 0.071, "cells": 113, "mean_from_the_stack_with_no_layer": -0.247}, "r2SCAN": {"vacuum_step_hafnia_less_silica_eV": 0.217, "slab_gap_eV": 1.771, "highest_filled_state_shares": {"O": 0.95, "Si": 0.0, "Hf": 0.04, "La": 0.01, "Tc": 0.0}, "lowest_empty_state_shares": {"O": 0.49, "Si": 0.0, "Hf": 0.0, "La": 0.03, "Tc": 0.48}, "threshold_shift_V": -1.825, "largest_force_left_eV_per_angstrom": 0.764, "dopants": {"La": {"effective_coordination_number": 4.99, "oxygen_bond_angstrom": 2.407, "share_of_its_oxygens_on_Si": 0.31, "share_of_its_oxygens_on_Hf": 0.48}, "Tc": {"effective_coordination_number": 4.36, "oxygen_bond_angstrom": 1.754, "share_of_its_oxygens_on_Si": 0.0, "share_of_its_oxygens_on_Hf": 0.22}}, "Si_O_Si_bridges": 45, "oxygens_on_one_Si": 6, "O_O_bonds": 0}, "structure_from_the_learned_potentials": {"cell_angstrom": [10.5, 10.5, 30.0], "elements": "O O O Si O Si O Si O O O Si Si O Si O Si O O Si O O O Si Si O O O Si Si O Si O Si O Si O Si O Si O O Si O Si O O O O Si O O O O O O O O O O Si O Si O Si O O O O O Si O Hf Hf O Hf O O O O O O Hf O Hf Hf O Hf O Hf O O O O O Hf Hf Hf O O Hf O Hf O O O O Hf Hf O O O Hf O O O Hf O O Hf O O O Hf O O O O O O Hf O Hf O O O Hf O O Hf O O Hf O La Tc O La O La O O La O O O O O O O La Tc O La O O O O", "tags": "111010011010001111101001000000111001010101100100101101010011110010001110222112122122121111221112111212121121212122121122212221212111212212121221111111111111111111111111", "positions_angstrom": [[2.274, 5.664, 9.698], [3.335, 1.613, 11.611], [4.395, 0.271, 9.641], [3.048, 6.274, 8.384], [6.031, 5.968, 9.967], [3.704, 4.766, 5.919], [3.866, 1.414, 7.429], [4.62, 0.754, 11.151], [10.215, 7.417, 10.517], [5.513, 8.206, 5.304], [2.63, 7.888, 12.904], [8.765, 9.824, 6.237], [5.03, 0.634, 8.246], [2.208, 0.648, 5.48], [4.126, 7.329, 13.375], [0.723, 1.605, 11.998], [5.679, 7.259, 8.973], [0.465, 9.277, 12.233], [8.248, 1.46, 9.869], [8.962, 6.721, 6.428], [6.539, 4.388, 12.031], [8.94, 5.704, 7.708], [10.147, 10.12, 5.392], [1.068, 4.565, 9.998], [7.987, 1.631, 8.223], [7.657, 6.452, 5.457], [0.04, 3.918, 8.865], [5.44, 9.821, 7.355], [5.764, 9.775, 5.748], [8.961, 4.293, 8.504], [4.757, 9.91, 11.979], [5.987, 8.926, 11.514], [10.153, 9.98, 9.737], [3.611, 1.467, 5.829], [2.461, 5.691, 5.316], [1.113, 8.238, 13.395], [8.666, 0.412, 7.427], [7.557, 1.081, 11.325], [1.766, 6.825, 7.563], [1.127, 10.224, 9.027], [6.324, 6.992, 7.502], [8.097, 4.416, 9.846], [7.237, 5.287, 10.906], [6.371, 1.542, 8.296], [6.106, 6.777, 5.896], [3.994, 5.717, 13.252], [8.414, 3.063, 7.574], [5.112, 5.533, 5.493], [4.394, 7.895, 14.833], [1.471, 6.856, 5.954], [6.1, 8.489, 9.932], [1.834, 9.043, 9.942], [4.819, 0.511, 5.152], [2.075, 3.425, 10.579], [8.879, 8.308, 6.833], [0.163, 5.021, 11.26], [3.632, 4.993, 7.539], [3.628, 3.132, 5.506], [5.494, 7.649, 12.399], [3.818, 3.358, 16.592], [0.37, 8.862, 10.68], [7.297, 9.93, 11.601], [1.202, 9.896, 5.899], [1.726, 8.403, 5.419], [9.932, 6.383, 11.735], [1.096, 9.805, 7.503], [4.09, 7.516, 8.582], [7.354, 10.024, 5.42], [7.098, 3.33, 16.507], [1.69, 1.17, 9.455], [1.823, 1.85, 10.926], [10.402, 6.494, 5.686], [4.109, 9.346, 24.414], [9.366, 9.342, 24.426], [5.256, 0.594, 24.848], [3.004, 9.333, 20.7], [9.898, 5.537, 19.898], [0.33, 2.342, 23.029], [10.114, 1.035, 17.649], [5.581, 5.845, 23.029], [5.252, 4.096, 24.843], [4.203, 7.618, 20.917], [4.105, 5.843, 24.413], [8.112, 2.342, 22.843], [5.618, 0.484, 19.563], [1.447, 0.594, 23.311], [7.258, 4.072, 21.068], [0.342, 7.489, 19.521], [9.633, 9.224, 19.09], [8.176, 5.948, 20.746], [0.332, 9.343, 23.031], [8.107, 5.845, 22.842], [1.703, 0.553, 21.14], [1.744, 2.27, 19.148], [4.2, 4.092, 20.61], [1.442, 7.592, 23.307], [8.329, 1.704, 17.082], [3.149, 2.321, 20.631], [4.378, 9.392, 19.044], [2.816, 0.598, 24.786], [0.417, 0.509, 19.361], [0.009, 7.588, 24.841], [3.154, 5.844, 20.613], [5.251, 7.594, 24.844], [1.787, 5.92, 19.11], [9.47, 0.572, 20.826], [8.07, 0.594, 24.804], [5.657, 7.598, 19.43], [4.106, 2.343, 24.416], [6.978, 9.332, 19.251], [2.855, 5.84, 22.824], [9.929, 4.646, 14.77], [1.443, 4.092, 23.308], [2.86, 9.354, 22.826], [7.195, 1.874, 18.961], [5.587, 9.346, 23.034], [8.198, 2.236, 20.722], [9.116, 2.051, 15.217], [2.812, 4.095, 24.782], [9.364, 2.339, 24.425], [0.327, 5.84, 23.025], [6.902, 7.614, 21.202], [8.066, 7.594, 24.799], [6.697, 4.094, 23.325], [0.009, 4.09, 24.843], [10.155, 7.074, 17.621], [2.859, 2.341, 22.825], [1.682, 4.089, 21.12], [2.813, 7.596, 24.776], [7.113, 6.133, 19.067], [8.357, 9.343, 20.737], [1.667, 9.292, 19.113], [9.361, 5.84, 24.425], [9.673, 2.884, 19.656], [8.066, 4.093, 24.799], [8.116, 9.351, 22.843], [0.696, 4.098, 19.281], [0.013, 0.591, 24.846], [6.907, 0.579, 21.207], [6.701, 0.595, 23.328], [1.254, 6.45, 15.624], [5.586, 2.344, 23.035], [6.696, 7.595, 23.326], [10.488, 4.494, 17.306], [7.751, 3.552, 14.327], [3.751, 2.155, 15.392], [4.233, 0.537, 21.028], [4.307, 4.03, 12.019], [0.103, 6.939, 13.096], [5.683, 4.085, 18.563], [4.11, 0.628, 16.069], [7.538, 0.054, 16.556], [10.386, 0.748, 13.903], [2.175, 2.065, 14.731], [1.68, 7.61, 21.164], [5.773, 7.901, 17.352], [4.858, 2.647, 14.099], [8.722, 6.601, 15.671], [8.298, 1.67, 12.608], [5.951, 1.676, 11.27], [3.711, 8.376, 16.84], [10.256, 5.787, 16.087], [4.53, 2.064, 19.025], [8.092, 8.472, 17.182], [9.424, 7.646, 21.008], [4.398, 6.086, 18.886], [8.311, 6.211, 11.744], [0.904, 9.136, 14.688]]}, "structure_after_r2SCAN": {"cell_angstrom": [10.5, 10.5, 30.0], "elements": "O O O Si O Si O Si O O O Si Si O Si O Si O O Si O O O Si Si O O O Si Si O Si O Si O Si O Si O Si O O Si O Si O O O O Si O O O O O O O O O O Si O Si O Si O O O O O Si O Hf Hf O Hf O O O O O O Hf O Hf Hf O Hf O Hf O O O O O Hf Hf Hf O O Hf O Hf O O O O Hf Hf O O O Hf O O O Hf O O Hf O O O Hf O O O O O O Hf O Hf O O O Hf O O Hf O O Hf O La Tc O La O La O O La O O O O O O O La Tc O La O O O O", "tags": "111010011010001111101001000000111001010101100100101101010011110010001110222112122122121111221112111212121121212122121122212221212111212212121221111111111111111111111111", "positions_angstrom": [[2.282, 5.628, 9.684], [3.388, 1.62, 11.545], [4.395, 0.229, 9.623], [3.048, 6.274, 8.384], [6.019, 5.961, 9.967], [3.704, 4.766, 5.919], [3.866, 1.414, 7.429], [4.663, 0.742, 11.12], [10.284, 7.394, 10.506], [5.513, 8.206, 5.304], [2.659, 7.759, 12.687], [8.765, 9.824, 6.237], [5.03, 0.634, 8.246], [2.208, 0.648, 5.48], [4.154, 7.304, 13.277], [0.825, 1.421, 12.043], [5.679, 7.254, 8.979], [0.503, 9.189, 12.259], [8.295, 1.456, 9.832], [8.962, 6.721, 6.428], [6.586, 4.374, 12.02], [8.94, 5.704, 7.708], [10.147, 10.12, 5.392], [1.066, 4.541, 10.003], [7.987, 1.631, 8.223], [7.657, 6.452, 5.457], [0.04, 3.918, 8.865], [5.44, 9.821, 7.355], [5.764, 9.775, 5.748], [8.961, 4.293, 8.504], [4.807, 9.919, 11.978], [6.034, 8.937, 11.494], [10.178, 9.958, 9.753], [3.611, 1.467, 5.829], [2.461, 5.691, 5.316], [1.197, 8.089, 13.334], [8.666, 0.412, 7.427], [7.6, 1.076, 11.286], [1.766, 6.825, 7.563], [1.138, 10.226, 9.033], [6.324, 6.992, 7.502], [8.084, 4.421, 9.825], [7.244, 5.289, 10.902], [6.371, 1.542, 8.296], [6.106, 6.777, 5.896], [4.094, 5.687, 13.181], [8.414, 3.063, 7.574], [5.112, 5.533, 5.493], [4.276, 7.923, 14.724], [1.471, 6.856, 5.954], [6.123, 8.494, 9.906], [1.869, 9.054, 9.938], [4.819, 0.511, 5.152], [2.038, 3.4, 10.616], [8.879, 8.308, 6.833], [0.13, 4.993, 11.228], [3.632, 4.993, 7.539], [3.628, 3.132, 5.506], [5.554, 7.651, 12.366], [3.857, 3.053, 16.466], [0.414, 8.846, 10.691], [7.346, 9.925, 11.555], [1.202, 9.896, 5.899], [1.726, 8.403, 5.419], [9.932, 6.362, 11.71], [1.096, 9.805, 7.503], [4.09, 7.516, 8.582], [7.354, 10.024, 5.42], [6.881, 2.45, 16.311], [1.698, 1.178, 9.43], [1.838, 1.81, 10.931], [10.402, 6.494, 5.686], [4.083, 8.374, 24.011], [9.34, 8.369, 24.023], [5.229, -0.379, 24.445], [2.986, 8.357, 20.311], [9.867, 4.643, 19.37], [0.303, 1.369, 22.626], [10.03, 0.157, 17.276], [5.555, 4.872, 22.626], [5.226, 3.123, 24.44], [4.194, 6.662, 20.572], [4.079, 4.87, 24.01], [8.085, 1.369, 22.44], [5.565, -0.49, 19.177], [1.42, -0.379, 22.908], [7.226, 3.115, 20.662], [0.325, 6.536, 19.131], [9.619, 8.236, 18.674], [8.192, 4.989, 20.355], [0.306, 8.37, 22.628], [8.081, 4.872, 22.439], [1.666, -0.443, 20.705], [1.674, 1.304, 18.754], [4.131, 3.123, 20.266], [1.415, 6.619, 22.904], [8.195, 0.792, 16.739], [3.099, 1.337, 20.228], [4.354, 8.391, 18.661], [2.789, -0.375, 24.384], [0.415, -0.514, 18.897], [-0.018, 6.615, 24.438], [3.126, 4.895, 20.242], [5.225, 6.621, 24.441], [1.784, 4.994, 18.71], [9.457, -0.367, 20.344], [8.044, -0.379, 24.401], [5.666, 6.641, 19.078], [4.08, 1.37, 24.013], [6.959, 8.375, 18.822], [2.828, 4.867, 22.421], [10.332, 4.005, 14.269], [1.417, 3.119, 22.906], [2.834, 8.381, 22.423], [7.145, 0.884, 18.6], [5.56, 8.374, 22.631], [8.183, 1.271, 20.329], [9.115, 1.659, 15.152], [2.786, 3.122, 24.379], [9.337, 1.366, 24.023], [0.3, 4.868, 22.623], [6.91, 6.655, 20.806], [8.04, 6.621, 24.396], [6.671, 3.121, 22.922], [-0.018, 3.118, 24.44], [10.204, 6.212, 17.11], [2.833, 1.368, 22.422], [1.615, 3.141, 20.71], [2.786, 6.623, 24.373], [7.118, 5.188, 18.702], [8.339, 8.39, 20.321], [1.681, 8.274, 18.662], [9.335, 4.867, 24.022], [9.55, 2.078, 19.224], [8.039, 3.12, 24.396], [8.089, 8.378, 22.44], [0.676, 3.144, 18.89], [-0.013, -0.382, 24.443], [6.888, -0.405, 20.805], [6.675, -0.378, 22.925], [1.577, 5.722, 15.383], [5.56, 1.371, 22.632], [6.67, 6.622, 22.923], [10.81, 3.616, 16.816], [7.792, 3.343, 14.346], [4.029, 1.924, 15.198], [4.204, -0.444, 20.648], [4.366, 3.987, 11.942], [0.12, 6.838, 13.093], [5.718, 3.141, 18.325], [4.666, 0.47, 15.74], [7.636, -0.876, 16.012], [10.642, 0.567, 14.058], [2.446, 1.627, 14.587], [1.648, 6.65, 20.755], [5.748, 6.815, 16.983], [4.99, 2.633, 13.889], [8.784, 5.502, 15.301], [8.313, 1.719, 12.529], [5.992, 1.659, 11.18], [3.513, 7.09, 16.685], [10.546, 4.973, 15.718], [4.469, 1.088, 18.656], [7.976, 7.48, 16.686], [9.42, 6.69, 20.624], [4.368, 5.158, 18.551], [8.307, 6.269, 11.672], [1.084, 8.865, 14.698]]}, "run_times": ["melt and quench of 2 cells with the learned potential PET-MAD, 64 runs (168 atoms): 2,134 to 11,784 s each on 4 vCPUs (AMD EPYC, Intel Xeon).", "r²SCAN relaxation, 128 runs (168 atoms): 155 to 1,141 s each on 16 vCPUs (AMD EPYC, Intel Xeon).", "HSE06 single point, 4 runs (168 atoms): 984 to 2,833 s each on 16 vCPUs (AMD EPYC, Intel Xeon)."]}